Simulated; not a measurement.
{"formula": "PdIn4", "space_group": "I4/mmm", "property": "optical response and colour of a metal", "method": {"name": "r²SCAN", "program": "dft", "known_error": "In our tests on 21 metals, its reflectance near 633 nm missed the measured one by 4 percentage points in the median, but by 19 to 28 in copper, TiN and AuAl₂, and in an earlier test by 38 in VN."}, "notes": ["The spectrum is that of independent particles, without local fields or spin–orbit coupling. The free electrons' damping isn't calculated, but taken as 0.1 eV. The transitions between bands are smeared by 0.1 eV, and their lifetimes, which would smooth peaks and dips, are left out.", "A reflectance is a flat surface's at normal incidence, and the colour is that of its mirror reflection in daylight. They and ε are means over polarisations. The film is free-standing and has that mean ε, and the sunlight is AM1.5G. The sphere is far smaller than the wavelength, and a value for a range is a mean over photon energy.", "The lowest plasmon is taken as the first energy at which ε₁ rises through zero with an ε₂ under 2, or under 5 if that zero is sharp. The strongest peak of energy loss can lie far higher. Over 8 eV ε₁ often grazes zero, so the plasmon can be many eV wide, and another zero could have counted. Its energy hasn't been tested against measurement."], "values": {"unscreened_plasma_energy_of_free_electrons_eV": 7.25, "polarisation_of_plasmon_and_onset": "none, as they are those of the mean ε", "lowest_plasmon_eV": 11.46, "interband_onset_eV": null, "reflectance_percent": {"450 nm": 77, "550 nm": 79, "633 nm": 78, "650 nm": 77}, "permittivity_at_633_nm": {"ε1": -24, "ε2": 23}, "interband_ε2": {"0.5 eV": 69, "0.75 eV": 41, "1 eV": 36, "1.25 eV": 27, "1.5 eV": 28, "2 eV": 20, "3 eV": 6.3, "5 eV": 3.9}, "plasmonic_quality_−ε1/ε2_at_633_nm": 1.1, "colour_CIELAB": {"L*": 91, "a*": 0, "b*": 1, "C*": 1}, "sunlight_absorbed_by_an_opaque_piece_percent": 21, "daylight_through_a_10_nm_film_percent": 21, "width_of_hyperbolic_range_eV": 0.0, "absorption_of_a_small_sphere_in_water_um2_per_um3": {"400 to 700 nm": 11, "700 to 1350 nm": 3.0}, "mean_interband_ε2_from_800_to_2500_nm": 38}, "structure": {"cell": {"a": 4.443, "c": 12.443}, "sites": [["Pd", "2a", 0, 0, 0], ["In", "8g", 0, 0.5, 0.1315]], "relaxed_in": "r²SCAN", "starting_structure": "a calculated one from the Alexandria database"}, "ground_state": {"method": "r²SCAN", "program": "dft", "energy_above_hull_meV_per_atom": 46, "magnetic_order": "none"}, "notes_on_the_results": {"notes": ["With the transitions between bands, the lowest plasmon lies at 11.46 eV, where the mean ε₁ rises through zero and ε₂, with the free electrons' part, is 0.70.", "Up to 8 eV, the mean ε₂ of the transitions between bands has a local peak of 4.1 at 5.1 eV. It is already over 1 at 0.3 eV, the lowest energy that is looked at, so no onset is given. A clear window, in which it stays under 1 just above the plasmon, is looked for only where the plasmon lies under 5 eV.", "Between 0.5 and 5 eV, a small sphere of it in water absorbs with its most prominent peak at 4.43 eV, where its cross-section for each volume is 147 μm² per μm³ and ε is −3.9 + 3.1i for the polarisation that absorbs most. The sphere's plasmon needs ε₁ near −3.5 and a small ε₂.", "The remaining notes are on the crystal's structure and ground state.", "The crystal's relaxation began in space group Ccce with 10 atoms in the primitive cell, and ended within 0.03 Å of the higher symmetry of space group I4/mmm."]}, "run_times": {"this_property": ["r²SCAN single point with independent-particle optics (5 atoms, 512 k-points, 77 bands, k·p interpolation between the k-points): 41 s on 4 vCPUs (AMD EPYC)."]}}